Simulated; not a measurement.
{"material": "amorphous In₅₀Hf₂₈Ga₂₂ oxide", "family": "amorphous oxide semiconductors", "design": {"base": "In", "second": "Hf", "second_percent": 28, "third": "Ga", "third_percent": 22, "fourth": null, "fourth_percent": 0}, "nominal_atomic_percent": {"Ga": 8.33, "Hf": 10.61, "In": 18.94, "O": 62.12}, "method": "One cell of this glass, which learned potentials quenched from the melt and DFT then relaxed. One cell's values scatter about the glass's. Springs kept the hot anions from pairing. So fast a quench leaves more disorder than a real glass has, and the composition may really crystallise or unmix. VASP then calculated the cells in r²SCAN+rVV10 at one k-point, without spin. A cell counts as relaxed if no force is over 0.15 eV/Å. A learned potential proposes how the ions follow a strain or a field, and directions in which it slides are pinned. That can leave one cell's modulus a fifth too high. The moduli are Voigt's averages, an upper bound. Neighbours are counted within 1.32 times the cation's usual distance to its three nearest anions, and their means are over the cations. The mean bond length averages each kind of bond's median. The formation energy is from the elements' crystals and molecules, whose runs had their own cutoff and k-meshes, with no correction. The electrons' responses are plain r²SCAN's. The spectrum is of independent electrons on a finer mesh, with the empty bands raised by HSE06's shift. Tauc's line is fitted where α is 30,000 to 200,000 per cm, and no gap is given where it ends well below the cells' lowest transitions. The index is at 633 nm, from ε∞ in a finite field, with that spectrum's dispersion.", "check_against_measurements": {"summary": "Against measurements on dense films and bulk glasses of oxides and oxynitrides, this method's mean error, and its root-mean-square error in a change, were: density 1% low and 5% (45 cases); Young's modulus 18% low and 21% (29 cases); index 1% high and 3% (34 cases); dielectric constant κ 3% low and 37% (76 cases); Tauc gap 13% low and 23% (31 cases, and 1 with no value). Over amorphous materials of all sorts, they were 1% high and 2% for 50 bond lengths, and 1% high and 13% for 53 coordination numbers. No formation energy or thermal conductivity was compared.", "properties": {"density": {"bar": "met", "least_change_taken_as_resolved": "12%"}, "Young's modulus": {"bar": "missed, with an error in a change of 21% (23% among films), against a bar of 11% and 64% for predicting no change", "least_change_taken_as_resolved": "26%"}, "refractive index": {"bar": "missed, with an error in a change of 4.1% among films, against a bar of 3.5% and 19% for predicting no change", "least_change_taken_as_resolved": "7%"}, "dielectric constant κ": {"bar": "missed, with an error in a change of 37% (45% among films), against a bar of 15% and 90% for predicting no change", "least_change_taken_as_resolved": "57%"}, "mean bond length": {"bar": "missed, with an error in a change of 2.7% among films, against a bar of 2% and 22% for predicting no change", "least_change_taken_as_resolved": "4%"}, "mean coordination number": {"bar": "missed, with an error in a change of 13% (15% among films), against a bar of 10% and 69% for predicting no change", "least_change_taken_as_resolved": "17%"}}}, "atoms_in_the_cell": {"Ga": 9, "Hf": 11, "In": 19, "O": 64}, "density_g_per_cm3": 7.372, "youngs_modulus_gpa": 117.505, "mean_coordination": 5.538, "mean_bond_length_angstrom": 2.099, "formation_energy_ev_per_atom": -2.432, "static_dielectric_constant": 15.103, "refractive_index": 2.049, "bulk_modulus_gpa": 118.082, "shear_modulus_gpa": 44.038, "electronic_dielectric_constant": 4.044, "hse06_gap_between_levels_at_gamma_ev": 3.339, "failures": [], "structure_from_the_learned_potential": {"cubic_cell_side_angstrom": 10.931, "positions_angstrom": {"Ga": [[2.498, 2.497, 3.507], [0.719, 3.103, 1.334], [9.911, 7.036, 4.688], [0.429, 8.579, 9.786], [6.353, 7.025, 2.677], [7.878, 4.406, 4.699], [4.651, 1.79, 7.885], [2.04, 10.297, 4.613], [8.448, 10.762, 10.145]], "Hf": [[7.603, 7.565, 6.548], [8.28, 10.144, 3.971], [0.865, 7.548, 2.533], [0.332, 0.746, 9.779], [10.027, 2.138, 4.537], [7.583, 6.953, 9.796], [8.974, 8.098, 1.446], [1.47, 2.571, 7.445], [8.618, 4.893, 1.738], [2.83, 5.379, 1.473], [4.516, 7.789, 5.645]], "In": [[1.766, 5.015, 5.282], [5.865, 9.723, 0.457], [9.027, 3.522, 10.047], [3.625, 9.105, 2.382], [5.988, 9.739, 8.059], [5.323, 4.201, 10.697], [7.821, 1.659, 7.158], [4.017, 7.183, 9.276], [2.832, 10.374, 7.981], [5.119, 4.505, 3.822], [10.42, 10.187, 6.531], [1.238, 7.607, 6.878], [3.203, 1.41, 0.249], [9.601, 4.713, 7.198], [5.143, 0.891, 4.595], [0.106, 0.188, 2.423], [6.58, 1.857, 1.668], [1.537, 5.062, 9.36], [6.254, 4.71, 7.585]], "O": [[3.111, 0.871, 4.055], [5.586, 2.501, 3.329], [0.653, 2.389, 3.123], [6.254, 9.048, 5.998], [9.085, 8.69, 5.459], [7.849, 3.401, 8.319], [7.094, 5.238, 3.147], [10.802, 3.815, 8.662], [7.577, 0.113, 8.539], [5.048, 2.241, 0.24], [0.968, 1.202, 0.805], [5.828, 1.189, 6.538], [7.963, 8.828, 10.812], [6.295, 4.061, 5.58], [5.546, 8.459, 9.792], [2.843, 6.713, 5.938], [2.684, 3.075, 1.723], [5.784, 6.614, 6.777], [1.733, 7.18, 9.026], [9.427, 1.488, 10.042], [4.748, 5.023, 1.749], [0.167, 0.921, 7.74], [7.471, 6.64, 1.117], [7.315, 3.652, 0.681], [4.575, 0.221, 8.901], [1.656, 9.688, 6.373], [7.685, 8.318, 3.124], [0.022, 5.95, 6.131], [2.612, 7.404, 1.497], [7.292, 0.253, 0.622], [9.815, 9.455, 2.636], [6.535, 10.871, 3.452], [8.841, 0.499, 5.685], [3.987, 8.608, 7.618], [8.489, 6.057, 5.354], [4.074, 10.655, 1.078], [5.951, 5.812, 9.502], [9.846, 6.557, 2.711], [10.907, 7.853, 0.612], [1.683, 10.029, 9.659], [2.231, 4.411, 7.495], [0.645, 3.072, 5.668], [1.61, 5.667, 3.123], [1.196, 4.699, 0.423], [9.134, 3.743, 3.498], [9.01, 5.644, 10.509], [4.961, 3.415, 8.566], [5.057, 6.704, 4.035], [2.005, 2.021, 9.491], [10.174, 10.046, 10.316], [8.161, 6.02, 7.931], [0.599, 7.88, 4.509], [8.872, 3.171, 5.943], [3.463, 5.46, 10.326], [3.038, 1.389, 6.983], [5.314, 8.215, 1.722], [7.699, 8.393, 8.301], [10.652, 8.576, 7.971], [9.899, 3.463, 1.043], [3.733, 9.337, 4.503], [0.335, 0.247, 4.668], [9.133, 0.939, 3.1], [3.263, 3.798, 4.531], [1.618, 9.617, 2.791]]}}, "structure_relaxed_by_dft": {"cubic_cell_side_angstrom": 10.93, "positions_angstrom": {"Ga": [[2.497, 2.5, 3.502], [0.729, 3.114, 1.326], [9.909, 7.031, 4.682], [0.422, 8.574, 9.803], [6.341, 7.013, 2.67], [7.88, 4.396, 4.701], [4.648, 1.789, 7.887], [2.019, 10.295, 4.608], [8.459, 10.752, 10.155]], "Hf": [[7.601, 7.567, 6.546], [8.263, 10.14, 3.972], [0.871, 7.546, 2.53], [0.341, 0.75, 9.775], [10.029, 2.134, 4.527], [7.578, 6.961, 9.793], [8.966, 8.101, 1.455], [1.471, 2.568, 7.424], [8.63, 4.889, 1.737], [2.835, 5.371, 1.466], [4.508, 7.784, 5.645]], "In": [[1.772, 5.018, 5.276], [5.862, 9.735, 0.456], [9.029, 3.52, 10.039], [3.623, 9.109, 2.389], [5.988, 9.751, 8.054], [5.337, 4.192, 10.709], [7.827, 1.66, 7.164], [4.027, 7.18, 9.275], [2.831, 10.365, 7.977], [5.124, 4.494, 3.823], [10.41, 10.195, 6.533], [1.217, 7.612, 6.881], [3.22, 1.404, 0.227], [9.599, 4.718, 7.199], [5.131, 0.874, 4.603], [0.094, 0.189, 2.391], [6.614, 1.854, 1.696], [1.543, 5.059, 9.347], [6.243, 4.71, 7.587]], "O": [[3.104, 0.866, 4.046], [5.604, 2.494, 3.351], [0.65, 2.385, 3.112], [6.255, 9.045, 5.975], [9.085, 8.692, 5.465], [7.84, 3.407, 8.317], [7.102, 5.236, 3.144], [10.811, 3.805, 8.645], [7.582, 0.112, 8.54], [5.064, 2.232, 0.272], [0.985, 1.214, 0.788], [5.835, 1.159, 6.552], [7.976, 8.83, 10.802], [6.293, 4.054, 5.589], [5.558, 8.446, 9.8], [2.834, 6.72, 5.948], [2.693, 3.102, 1.717], [5.777, 6.614, 6.788], [1.734, 7.186, 9.024], [9.429, 1.488, 10.025], [4.762, 5.044, 1.749], [0.158, 0.936, 7.729], [7.471, 6.64, 1.108], [7.32, 3.652, 0.69], [4.565, 0.225, 8.922], [1.64, 9.689, 6.376], [7.686, 8.31, 3.131], [0.023, 5.951, 6.13], [2.616, 7.403, 1.503], [7.302, 0.252, 0.635], [9.81, 9.459, 2.642], [6.516, 10.86, 3.437], [8.827, 0.498, 5.677], [3.992, 8.611, 7.616], [8.48, 6.053, 5.363], [4.056, 10.643, 1.067], [5.952, 5.809, 9.505], [9.844, 6.556, 2.714], [10.9, 7.832, 0.622], [1.677, 10.037, 9.651], [2.238, 4.407, 7.483], [0.651, 3.071, 5.645], [1.609, 5.661, 3.124], [1.188, 4.72, 0.413], [9.138, 3.738, 3.489], [9.012, 5.639, 10.513], [4.953, 3.415, 8.579], [5.051, 6.695, 4.043], [2.009, 2.029, 9.47], [10.196, 10.054, 10.378], [8.171, 6.034, 7.938], [0.6, 7.891, 4.509], [8.888, 3.162, 5.946], [3.462, 5.455, 10.327], [3.044, 1.378, 6.963], [5.316, 8.23, 1.73], [7.684, 8.401, 8.297], [10.635, 8.591, 7.986], [9.901, 3.459, 1.033], [3.723, 9.334, 4.512], [0.311, 0.253, 4.659], [9.11, 0.943, 3.085], [3.272, 3.794, 4.539], [1.608, 9.613, 2.781]]}}, "run_times": ["melt and quench on the learned potential PET-MAD-S 1.6 (with VASP's single points, to correct its pressure), 6 runs (98 to 103 atoms): 2,809 to 4,683 s each on 16 vCPUs (AMD EPYC, Intel Xeon).", "r²SCAN+rVV10 relaxation in VASP, 6 runs (98 to 103 atoms): 767 to 9,042 s each on 16 vCPUs (AMD EPYC, Intel Xeon).", "r²SCAN response to a field in VASP, 4 runs (98 to 103 atoms): 1,336 to 3,110 s each on 16 vCPUs (AMD EPYC, Intel Xeon).", "r²SCAN+rVV10 force constants in VASP, 4 runs (98 to 103 atoms): 1,822 to 1,967 s each on 16 vCPUs (AMD EPYC, Intel Xeon).", "r²SCAN+rVV10 elastic constants in VASP, 6 runs (98 to 103 atoms): 2,915 to 9,835 s each on 16 vCPUs (AMD EPYC).", "HSE06 levels in VASP, 4 runs (98 to 103 atoms): 222 to 348 s each on 16 vCPUs (AMD EPYC).", "r²SCAN optical spectrum in VASP, 4 runs (98 to 103 atoms): 1,993 to 2,462 s each on 16 vCPUs (AMD EPYC)."]}